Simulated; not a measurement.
{"formula": "MgZrPtAu", "space_group": "F-43m", "property": "Mössbauer parameters", "of": {"nucleus": "197Au"}, "method": {"name": "r²SCAN", "program": "dft", "known_error": "In our tests on ten salts, and no alloy, its splittings missed the measured ones by 0.4 mm/s on average, and by as much where they were small."}, "notes": ["The parameters are for atoms at rest. They are calculated with harder PAW data than usual. Velocities are for the γ ray of 77.3 keV.", "The line was fitted to shifts from −1.47 to +2.45 mm/s, so one outside that range may be further off.", "The values leave out spin–orbit coupling."], "values": {"sites": {"Au": {"isomer_shift_mm_per_s": null, "quadrupole_splitting_mm_per_s": 0}}}, "structure": {"cell": {"a": 6.605}, "sites": [["Mg", "4a", 0, 0, 0], ["Zr", "4b", 0.5, 0.5, 0.5], ["Pt", "4c", 0.25, 0.25, 0.25], ["Au", "4d", 0.75, 0.75, 0.75]], "relaxed_in": "r²SCAN", "starting_structure": "a calculated one from the Alexandria database"}, "ground_state": {"method": "r²SCAN", "program": "dft", "energy_above_hull_meV_per_atom": 84, "magnetic_order": "none"}, "notes_on_the_results": {"notes": ["At Au the isomer shift comes out as +5.28 mm/s.", "By Löwdin's projections, Au's d orbitals hold 9.64 electrons. These counts move charge from anions to cations, so they compare only between sites with like neighbours, and to about 0.03 electron.", "The isomer shift is against a source in Pt, from the density at the nucleus by a straight line that is fitted to the measured shifts of 12 sites. It misses those by nearly a fifth of their range, so the shift isn't given as a value."]}, "run_times": {"this_property": ["r²SCAN single point with electric field gradients, 2 runs (4 atoms, 800 eV cutoff): 34 s (5,488 k-points) and 1.8 min (24×24×24 k-mesh) on 4 vCPUs (Intel Xeon).", "r²SCAN single point (4 atoms, 14×14×14 k-mesh): 22 s on 4 vCPUs (Intel Xeon).", "Together these used 11 vCPU-minutes."]}}